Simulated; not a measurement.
{"formula": "C12H16N3O2", "space_group": "C2/c", "property": "Bader charges", "method": {"name": "r²SCAN+rVV10, with Bader's analysis of the density", "program": "our DFT code", "known_error": "In our tests on over 100 crystals, our DFT code's and VASP's mean charges of an element differed by 0.01 e in the median, and by about 0.3 e at most, in perchlorates, where our DFT code's match a calculation with all the electrons."}, "notes": ["Sites are numbered by element in the order of the structure's list, and are given only where an element's atoms differ by 0.05 e or more.", "A Bader charge is not an oxidation state: in a salt it's usually smaller, and in an alloy it also counts how the atoms share the space.", "Our own script averages the atoms' charges, and gives any maximum of the density on a bond between two like atoms of a non-metal or metalloid to those atoms.", "The remaining notes are on the crystal's structure and ground state.", "r²SCAN+rVV10 can choose the wrong magnetic order, or give one to a crystal that really has none."], "caution": "The crystal's structure or ground state is in some doubt; see the notes after the results.", "structure": {"cell": {"a": 10.855, "b": 10.265, "c": 10.494, "beta": 106.37}, "sites": [["C", "4e", 0, 0.1274, 0.25], ["C", "4e", 0, 0.269, 0.25], ["C", "8f", 0.0601, 0.4743, 0.358], ["C", "8f", 0.0644, 0.3394, 0.3634], ["C", "8f", 0.0683, 0.0917, 0.8009], ["C", "8f", 0.0764, 0.16, 0.9316], ["C", "8f", 0.176, 0.1397, 0.7458], ["H", "8f", 0.0077, 0.1207, 0.9796], ["H", "8f", 0.0563, 0.2632, 0.912], ["H", "8f", 0.11, 0.4709, 0.9459], ["H", "8f", 0.1185, 0.2914, 0.4532], ["H", "8f", 0.1729, 0.1485, 0.9984], ["H", "8f", 0.1654, 0.244, 0.7253], ["H", "8f", 0.1781, 0.0893, 0.655], ["H", "8f", 0.2324, 0.3773, 0.1797], ["O", "8f", 0.1924, 0.0898, 0.415], ["N", "4e", 0, 0.5427, 0.25], ["N", "8f", 0.0915, 0.0514, 0.3293]], "relaxed_in": "r²SCAN+rVV10", "starting_structure": "a measured one from the Crystallography Open Database"}, "values": {"mean_charges_e": {"C": 0.21, "H": 0.05, "O": -0.55, "N": -0.76}, "charges_of_unlike_sites_e": {"C1": 0.98, "C2": 0.0, "C3": 0.56, "C4": -0.02, "C5": 0.29, "C6": -0.02, "C7": -0.03, "H1": 0.02, "H2": 0.05, "H3": 0.06, "H4": 0.13, "H5": 0.03, "H6": 0.05, "H7": 0.04, "H8": 0.03, "N1": -1.29, "N2": -0.5}, "mean_basin_volumes_Å3": {"C": 9.0, "H": 6.3, "O": 15.9, "N": 11.7}}, "ground_state": {"method": "r²SCAN+rVV10", "program": "our DFT code", "energy_above_hull_meV_per_atom": 279, "magnetic_order": "ferromagnetic", "kind_of_order_is_decided_in_this_method": false}, "notes_on_the_results": {"notes": ["The remaining notes are on the crystal's structure and ground state.", "Its volume ends 6% smaller than in the measured structure from which it began. The calculation leaves out thermal and zero-point expansion.", "The magnetic order is undecided, since the lowest states are too close to rank with confidence.", "Where a spin is spread over several atoms, as here, the gap in r²SCAN+rVV10 was typically about half of HSE06's in our tests."]}, "run_times": {"this_property": ["Our DFT code, r²SCAN+rVV10 single point with Bader charges (66 atoms, 75 k-points, spin-polarised): 74 s on 16 vCPUs (AMD EPYC)."]}}